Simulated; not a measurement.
{"material": "amorphous SiO₂/largely crystalline HfO₂ with an oxide layer of 75% La and 25% Mg", "family": "dipole layers between amorphous silica and largely crystalline hafnia", "design": {"dopant": "La", "codopant": "Mg", "share": 25}, "added_cations_1e14_per_cm2": {"La": 5.44, "Mg": 1.81}, "method": "Learned potentials made this structure. NEP89 quenched the two films, and PET-MAD relaxed them, and then, with every mass set to 25 u, melted the middle of the stack at 5000 K, held it at 3200 K for 4.5 ps, cooled it to 1400 K in 9 ps and then to 100 K, and relaxed it. r²SCAN at 500 eV (PAW, Γ point, dipole correction) then relaxed it for up to 12 steps, towards 0.12 eV/Å. Atoms tagged 0 stayed where the potentials put them, and those tagged 2 moved as one body. The undoped stacks' and crystalline oxides' values were calculated beforehand in the DFT code, with the same PAW files. A threshold shift is the vacuum step of a blank, which is the same stack with a layer of HfO₂, less this stack's.", "check_against_measurements": "This method missed its check: for six elements, differences between mean shifts were 0.32 V off, where 0.25 was allowed and predicting no change gives 0.44. That supports a large change's direction, and not its size. The other quantities are unchecked.", "limits": "There is no silicon channel, gate metal or fixed charge, and the layer was put at the interface by hand. The potentials have no explicit long-range electrostatics. PET-MAD's energies favour large dipoles more than r²SCAN's do, so it probably exaggerates differences between layers. The slab's free faces can set its gap. The melt's height is fixed by an assumed volume for each oxide, which the added thickness mostly repeats.", "note": "This is one small glass. Its step scatters from glass to glass by 0.6 to 1.2 V, depending on the layer, so only the mean of many is a prediction. A state's shares are as the DFT code divides it among the atoms, and another division would give other shares.", "zero_of_the_shifts": "The blank only adds HfO₂ to HfO₂, which should shift nothing, yet its vacuum step lies 0.26 ± 0.05 V from that of the stack with no layer, for an unknown cause. So the zero of these shifts is unsure by about that much, and those from the blank were mostly more negative than the measured ones.", "threshold_shift_of_all_cells_V": {"mean": -0.544, "standard_error": 0.069, "cells": 126, "mean_from_the_stack_with_no_layer": -0.279}, "r2SCAN": {"vacuum_step_hafnia_less_silica_eV": -1.269, "slab_gap_eV": 4.067, "highest_filled_state_shares": {"O": 0.84, "Si": 0.0, "Hf": 0.01, "La": 0.15, "Mg": 0.0}, "lowest_empty_state_shares": {"O": 0.39, "Si": 0.0, "Hf": 0.6, "La": 0.0, "Mg": 0.0}, "threshold_shift_V": 0.385, "largest_force_left_eV_per_angstrom": 0.08, "dopants": {"La": {"effective_coordination_number": 4.76, "oxygen_bond_angstrom": 2.393, "share_of_its_oxygens_on_Si": 0.31, "share_of_its_oxygens_on_Hf": 0.65}, "Mg": {"effective_coordination_number": 4.74, "oxygen_bond_angstrom": 2.028, "share_of_its_oxygens_on_Si": 0.4, "share_of_its_oxygens_on_Hf": 0.8}}, "Si_O_Si_bridges": 43, "oxygens_on_one_Si": 10, "O_O_bonds": 0}, "structure_from_the_learned_potentials": {"cell_angstrom": [10.5, 10.5, 29.0], "elements": "O Si O O O O Si O O O Si O O Si O O Si Si Si O O Si O O O Si Si O Si O O O Si O O Si Si O O Si O Si O Si O O O O Si Si O O Si O O Si O O Si O O O O O O O Si O O O Si O O O Hf O O O O O Hf O O Hf O O Hf O O O Hf O O O Hf O O O Hf O Hf O O O O O O O O O O O Hf O O Hf Hf Hf O O Hf O O Hf Hf Hf Hf Hf Hf Hf O O O Hf Hf Hf O O O O O O Hf O La O La Mg La O O La O O O O La La O O O Mg O", "tags": "0100100010110011011101001011001101001001100010000001001000010111011011111122122211121122122121122121112221121222221121222221212221111111211112121111111111111111111", "positions_angstrom": [[7.891, 5.193, 6.326], [8.474, 2.017, 11.228], [6.822, 0.282, 8.055], [1.609, 0.13, 8.006], [1.251, 9.887, 10.749], [0.536, 1.276, 5.884], [8.693, 3.921, 6.99], [8.406, 7.182, 8.027], [3.799, 8.524, 16.659], [0.491, 7.145, 7.919], [8.732, 4.76, 10.08], [7.9, 1.738, 9.77], [2.058, 3.404, 5.376], [9.74, 7.282, 8.965], [9.674, 6.117, 10.109], [7.027, 8.855, 9.967], [4.563, 2.6, 8.264], [2.152, 8.646, 11.393], [2.732, 3.491, 10.472], [7.205, 5.168, 10.377], [5.439, 8.671, 7.759], [10.234, 10.219, 10.264], [3.94, 5.146, 5.237], [1.858, 6.798, 5.646], [2.526, 4.912, 9.645], [4.308, 0.776, 5.935], [5.86, 5.824, 11.052], [1.47, 8.466, 12.85], [6.03, 9.64, 8.909], [7.02, 7.79, 5.853], [6.222, 9.783, 12.191], [4.599, 1.143, 12.323], [7.302, 1.797, 8.321], [9.73, 8.779, 9.684], [4.41, 7.724, 5.491], [0.564, 7.515, 6.323], [7.127, 8.546, 11.594], [9.622, 7.086, 5.695], [4.414, 2.258, 5.187], [4.812, 10.299, 11.516], [3.988, 6.052, 15.38], [1.221, 1.483, 8.808], [6.127, 2.892, 8.362], [3.434, 6.524, 5.973], [5.273, 4.82, 12.113], [3.928, 3.719, 7.31], [5.436, 10.142, 5.578], [4.317, 1.161, 7.527], [8.194, 6.815, 6.446], [3.628, 3.622, 5.721], [8.135, 2.38, 7.037], [3.62, 9.258, 11.888], [0.884, 2.815, 6.305], [3.536, 6.479, 7.583], [10.231, 0.945, 9.192], [1.424, 10.497, 6.384], [8.848, 4.271, 8.55], [2.868, 0.084, 5.648], [5.616, 8.594, 6.142], [7.21, 2.065, 12.203], [0.703, 9.109, 6.065], [6.339, 7.158, 11.857], [1.758, 2.193, 10.164], [4.93, 10.335, 9.893], [10.112, 3.799, 6.216], [4.148, 2.844, 9.832], [3.304, 6.321, 9.27], [1.507, 2.741, 7.821], [4.821, 6.259, 9.862], [8.436, 8.487, 12.524], [4.578, 7.11, 16.41], [2.51, 7.526, 10.186], [3.156, 5.906, 20.157], [6.611, 1.182, 20.008], [10.084, 0.569, 22.284], [8.336, 9.953, 21.997], [5.417, 2.897, 14.031], [6.584, 9.631, 23.809], [8.335, 7.229, 21.805], [8.331, 1.979, 21.797], [1.355, 1.918, 16.209], [3.01, 0.714, 20.208], [5.272, 10.086, 14.785], [4.833, 8.483, 23.386], [8.136, 6.205, 18.001], [2.319, 3.628, 16.848], [1.332, 8.485, 23.39], [1.332, 4.706, 21.999], [1.395, 0.914, 17.972], [4.833, 9.954, 21.994], [8.332, 3.23, 23.383], [6.318, 8.468, 19.263], [8.334, 4.704, 21.997], [8.329, 1.225, 14.513], [8.165, 7.373, 19.625], [3.084, 1.938, 23.753], [3.088, 7.189, 23.762], [8.822, 8.929, 18.685], [6.583, 5.818, 22.288], [8.928, 8.97, 15.834], [8.125, 2.43, 16.24], [5.075, 3.61, 18.489], [4.831, 4.706, 21.998], [6.58, 7.19, 23.757], [6.582, 1.938, 23.751], [7.846, 3.318, 18.311], [1.028, 8.757, 18.3], [4.829, 7.23, 21.802], [4.482, 0.522, 18.108], [4.831, 1.979, 21.797], [10.08, 1.937, 23.756], [1.332, 9.954, 21.997], [3.083, 0.569, 22.282], [1.33, 7.232, 21.807], [10.234, 3.153, 19.349], [8.547, 1.864, 19.571], [8.334, 8.482, 23.388], [1.476, 7.291, 19.604], [3.082, 9.631, 23.81], [1.33, 1.982, 21.8], [4.832, 3.23, 23.383], [10.085, 9.629, 23.813], [10.08, 7.187, 23.765], [10.034, 9.757, 17.363], [10.082, 5.82, 22.291], [1.249, 1.931, 19.739], [1.331, 3.232, 23.386], [6.585, 0.567, 22.282], [3.082, 5.82, 22.29], [6.28, 1.156, 14.037], [10.075, 6.486, 20.028], [3.221, 8.442, 19.672], [6.522, 5.934, 20.09], [3.207, 4.64, 18.362], [4.829, 7.315, 19.76], [6.641, 4.856, 17.922], [6.582, 4.378, 23.811], [9.823, 6.054, 15.589], [10.142, 2.912, 16.036], [7.29, 4.385, 16.086], [4.703, 6.199, 17.904], [10.082, 4.378, 23.813], [4.679, 1.834, 19.55], [3.081, 4.378, 23.813], [3.089, 9.799, 14.536], [2.642, 1.658, 14.762], [3.574, 4.005, 14.235], [5.343, 2.922, 11.88], [8.003, 6.749, 14.961], [6.411, 1.484, 16.133], [2.857, 3.173, 19.628], [10.176, 4.975, 17.476], [6.156, 7.474, 16.236], [10.1, 0.691, 20.194], [8.778, 0.959, 17.672], [2.866, 3.659, 12.036], [6.246, 9.845, 17.14], [9.768, 9.92, 13.839], [1.664, 5.965, 18.124], [9.191, 3.514, 11.075], [0.739, 10.435, 15.641], [2.815, 9.922, 18.47], [9.422, 0.6, 11.496]]}, "structure_after_r2SCAN": {"cell_angstrom": [10.5, 10.5, 29.0], "elements": "O Si O O O O Si O O O Si O O Si O O Si Si Si O O Si O O O Si Si O Si O O O Si O O Si Si O O Si O Si O Si O O O O Si Si O O Si O O Si O O Si O O O O O O O Si O O O Si O O O Hf O O O O O Hf O O Hf O O Hf O O O Hf O O O Hf O O O Hf O Hf O O O O O O O O O O O Hf O O Hf Hf Hf O O Hf O O Hf Hf Hf Hf Hf Hf Hf O O O Hf Hf Hf O O O O O O Hf O La O La Mg La O O La O O O O La La O O O Mg O", "tags": "0100100010110011011101001011001101001001100010000001001000010111011011111122122211121122122121122121112221121222221121222221212221111111211112121111111111111111111", "positions_angstrom": [[7.891, 5.193, 6.326], [8.542, 1.987, 11.215], [6.822, 0.282, 8.055], [1.609, 0.13, 8.006], [1.258, 9.831, 10.698], [0.536, 1.276, 5.884], [8.693, 3.921, 6.99], [8.406, 7.182, 8.027], [3.97, 8.045, 16.58], [0.491, 7.145, 7.919], [8.766, 4.75, 10.083], [7.89, 1.75, 9.777], [2.058, 3.404, 5.376], [9.74, 7.282, 8.965], [9.701, 6.11, 10.103], [7.004, 8.798, 9.919], [4.563, 2.6, 8.264], [2.172, 8.566, 11.268], [2.697, 3.475, 10.437], [7.253, 5.166, 10.446], [5.439, 8.671, 7.759], [10.252, 10.204, 10.207], [3.94, 5.146, 5.237], [1.858, 6.798, 5.646], [2.479, 4.874, 9.579], [4.308, 0.776, 5.935], [5.816, 5.74, 11.012], [1.486, 8.221, 12.68], [6.03, 9.64, 8.909], [7.02, 7.79, 5.853], [6.211, 9.742, 12.111], [4.65, 1.152, 12.193], [7.302, 1.797, 8.321], [9.715, 8.777, 9.655], [4.41, 7.724, 5.491], [0.564, 7.515, 6.323], [7.032, 8.437, 11.528], [9.622, 7.086, 5.695], [4.414, 2.258, 5.187], [4.788, 10.276, 11.453], [3.893, 5.786, 15.087], [1.221, 1.483, 8.808], [6.127, 2.892, 8.362], [3.434, 6.524, 5.973], [5.229, 4.702, 12.038], [3.928, 3.719, 7.31], [5.436, 10.142, 5.578], [4.317, 1.161, 7.527], [8.194, 6.815, 6.446], [3.628, 3.622, 5.721], [8.135, 2.38, 7.037], [3.603, 9.223, 11.813], [0.884, 2.815, 6.305], [3.536, 6.479, 7.583], [10.22, 0.939, 9.148], [1.424, 10.497, 6.384], [8.848, 4.271, 8.55], [2.868, 0.084, 5.648], [5.616, 8.594, 6.142], [7.331, 2.025, 12.241], [0.703, 9.109, 6.065], [6.11, 7.139, 11.782], [1.742, 2.151, 10.168], [4.895, 10.316, 9.839], [10.112, 3.799, 6.216], [4.111, 2.832, 9.812], [3.311, 6.244, 9.218], [1.507, 2.741, 7.821], [4.831, 6.092, 9.765], [8.385, 8.241, 12.345], [4.692, 6.642, 16.155], [2.563, 7.488, 10.077], [3.344, 5.267, 19.824], [6.776, 0.559, 19.657], [10.253, -0.098, 21.937], [8.506, 9.286, 21.65], [5.44, 2.717, 14.015], [6.754, 8.964, 23.462], [8.504, 6.563, 21.458], [8.501, 1.313, 21.45], [1.492, 1.37, 15.93], [3.188, 0.078, 19.874], [5.276, 9.765, 14.611], [5.003, 7.817, 23.039], [8.281, 5.719, 17.614], [2.459, 3.082, 16.541], [1.502, 7.818, 23.043], [1.502, 4.04, 21.652], [1.579, 0.289, 17.647], [5.002, 9.287, 21.647], [8.502, 2.564, 23.036], [6.475, 7.857, 18.952], [8.503, 4.038, 21.65], [8.319, 0.763, 14.313], [8.33, 6.803, 19.286], [3.254, 1.271, 23.406], [3.257, 6.523, 23.415], [8.988, 8.39, 18.441], [6.753, 5.152, 21.941], [9.04, 8.462, 15.619], [8.292, 1.927, 16.019], [5.24, 3.038, 18.188], [5.0, 4.039, 21.651], [6.75, 6.524, 23.41], [6.752, 1.272, 23.404], [8.031, 2.793, 18.115], [1.19, 8.158, 18.001], [4.999, 6.564, 21.455], [4.638, -0.027, 17.785], [5.0, 1.313, 21.45], [10.249, 1.27, 23.409], [1.502, 9.288, 21.65], [3.252, -0.098, 21.935], [1.499, 6.566, 21.46], [10.435, 2.52, 19.024], [8.72, 1.256, 19.264], [8.504, 7.816, 23.041], [1.637, 6.69, 19.275], [3.251, 8.964, 23.463], [1.499, 1.315, 21.453], [5.001, 2.564, 23.036], [10.254, 8.963, 23.466], [10.25, 6.521, 23.418], [10.207, 9.213, 17.123], [10.252, 5.154, 21.944], [1.431, 1.286, 19.41], [1.501, 2.566, 23.038], [6.754, -0.099, 21.935], [3.251, 5.154, 21.943], [6.227, 0.912, 13.956], [10.237, 5.86, 19.653], [3.376, 7.826, 19.423], [6.698, 5.298, 19.727], [3.383, 4.037, 18.068], [4.98, 6.715, 19.424], [6.813, 4.287, 17.697], [6.752, 3.712, 23.464], [10.118, 5.517, 15.339], [10.291, 2.362, 15.735], [7.545, 3.874, 15.86], [4.885, 5.618, 17.547], [10.252, 3.711, 23.466], [4.844, 1.245, 19.223], [3.251, 3.712, 23.466], [3.117, 9.205, 14.428], [2.721, 1.086, 14.485], [3.473, 3.7, 14.095], [5.564, 2.853, 11.906], [8.238, 6.219, 14.828], [6.502, 1.105, 16.001], [3.019, 2.551, 19.296], [10.351, 4.409, 17.218], [6.236, 7.019, 15.845], [10.277, 0.051, 19.85], [8.924, 0.4, 17.38], [2.663, 3.701, 11.989], [6.419, 9.341, 16.828], [9.803, 9.56, 13.626], [1.866, 5.396, 17.8], [9.249, 3.493, 11.054], [0.836, 9.886, 15.386], [3.039, 9.282, 18.149], [9.46, 0.551, 11.444]]}, "run_times": ["melt and quench of 2 cells with the learned potential PET-MAD, 64 runs (163 atoms): 2,056 to 5,463 s each on 4 vCPUs (AMD EPYC, Intel Xeon).", "r²SCAN relaxation, 126 runs (163 atoms): 130 to 1,142 s each on 16 vCPUs (AMD EPYC, Intel Xeon).", "HSE06 single point, 4 runs (163 atoms): 418 to 1,018 s each on 16 vCPUs (AMD EPYC, Intel Xeon)."]}